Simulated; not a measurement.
{"formula": "Ba4RhSn", "space_group": "C2/c", "property": "Bader charges", "method": {"name": "r²SCAN, with Bader's analysis of the density", "program": "our DFT code", "known_error": "In our tests on over 100 crystals, our DFT code's and VASP's mean charges of an element differed by 0.01 e in the median, and by about 0.3 e at most, in perchlorates, where our DFT code's match a calculation with all the electrons."}, "notes": ["Sites are numbered by element in the order of the structure's list, and are given only where an element's atoms differ by 0.05 e or more.", "A Bader charge is not an oxidation state: in a salt it's usually smaller, and in an alloy it also counts how the atoms share the space.", "Our own script averages the atoms' charges, and gives any maximum of the density on a bond between two like atoms of a non-metal or metalloid to those atoms.", "Electrons between the atoms, as in an electride, count as an atom's unless the density has a maximum there.", "The values leave out spin–orbit coupling."], "caution": "The crystal's structure or ground state is in some doubt; see the notes after the results.", "structure": {"cell": {"a": 10.266, "b": 14.934, "c": 7.231, "beta": 119.18}, "sites": [["Ba", "8f", 0.1131, 0.166, 0.0756], ["Ba", "8f", 0.212, 0.4326, 0.3135], ["Rh", "4e", 0, 0.998, 0.25], ["Sn", "4e", 0, 0.6328, 0.25]], "relaxed_in": "r²SCAN", "starting_structure": "a calculated one from the Alexandria database"}, "values": {"mean_charges_e": {"Ba": 0.92, "Rh": -1.6, "Sn": -2.08}, "charges_of_unlike_sites_e": {"Ba1": 0.88, "Ba2": 0.97}, "mean_basin_volumes_Å3": {"Ba": 36.6, "Rh": 34.2, "Sn": 61.3}}, "ground_state": {"method": "r²SCAN", "program": "our DFT code", "energy_above_hull_meV_per_atom": 61, "magnetic_order": "ferromagnetic", "kind_of_order_is_decided_in_this_method": false}, "notes_on_the_results": {"notes": ["The remaining notes are on the crystal's structure and ground state.", "The magnetic order is undecided, since a rougher run with opposed spins, which are slight within the atomic spheres, ended near or below parallel spins and wasn't followed up. DFT often gives a metal weak moments that the real one lacks, so this one's may not be real."]}, "run_times": {"this_property": ["Our DFT code, r²SCAN single point with Bader charges (12 atoms, 192 k-points, spin-polarised): 1.7 min on 16 vCPUs (AMD EPYC)."]}}